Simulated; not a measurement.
{"fragment": "Al(CH3CH(CH2)CH3)2(acac)", "formula": "AlC13H25O2", "abbreviations": {"CH3CH(CH2)CH3": "isobutyl, C4H9", "acac": "acetylacetonate, C5H7O2"}, "face": "θ-CuAl₂(101)", "about": "Part of a network of reactions for the thermal atomic layer deposition of CuAl2 on itself. The slab was cut from the crystal at rev-vdW-DF2's lattice (a = 6.044, c = 4.870 Å), and is 6.3 Å thick, with its lowest 42% of atoms held and Al and Cu outermost. In rev-vdW-DF2 its surface energy is 20% above that of the lowest face that was tried, (001), at chemical potentials midway between those of the film's equilibria with its two neighbouring solids. In rev-vdW-DF2's tests of this slab with Cl, CO and an adatom, a finer k-mesh than the energies' moved an energy of adsorption by up to 0.03 eV (2.5%), a wider cell (where the site was the same) by 0.01 eV (1.1%), and more held layers by 0.11 eV (10.4%), where the percentages are of those energies' mean size. By rev-vdW-DF2's static energies this ending would take up more Al even at the film's Al-poor limit, so a lone fragment here binds to a face that would probably be partly covered. The film is taken to be this form of the crystal, though it may grow in another, or be amorphous.", "method": "Plane-wave PAW DFT. rev-vdW-DF2 made the structures and vibrations, from starts that learned potentials proposed, and r²SCAN+rVV10, optB88-vdW and RPBE are single points on those structures. optB88-vdW is close kin to rev-vdW-DF2, so their agreement shows little, and RPBE has no dispersion, so it binds large fragments too weakly. A star marks what is adsorbed. Each fragment is alone in its cell on a clean face, where a film that grows is crowded and rough. Energies are electronic, with no zero-point energy unless they say so. The slab is Al64Cu32, with its lowest 40 atoms held, in a cell of 1.88 nm² by 27.5 Å, with a dipole correction. Its k-mesh is 2×2 shifted for structures and 2×2 shifted for energies, which are extrapolated from a Gaussian smearing of 0.2 eV. Each energy had a search for lower electronic states. rev-vdW-DF2's also tested for a magnet, and the other methods have spin only where it found one. Free molecules and solids were relaxed in rev-vdW-DF2 too, in cells and meshes of their own, and each method has one cutoff for them and the slab. Atoms count as bonded within 1.22 times the sum of their covalent radii plus 0.1 Å, and hollows of different stacking aren't told apart. Wavenumbers are with the slab held still, so by the reduced mass the stretch of a bond to one of its atoms is too low, by up to about half where that atom is much the lighter.", "search": "The learned potential PET-MAD relaxed 112 starts, which were made by docking it at random sites. It then tried 96 changes to the lowest. Another learned potential relaxed 144 more starts. DFT relaxed 4 of the proposed structures.", "known_errors": ["Against 9 binding energies of H, O and small molecules on Ru, Rh and Ir, derived from measurements, the mean absolute error was 0.33 eV (29% of the mean size) in rev-vdW-DF2, 0.49 (43%) in r²SCAN+rVV10, 0.33 (29%) in optB88-vdW and 0.29 (25%) in RPBE. In rev-vdW-DF2, all of them were too strong. RPBE's error is mostly that of NH₃ and two alkanes, which it binds too weakly or not at all. In rev-vdW-DF2, 7 differences between them of over 0.2 eV (0.61 on average) were 25% off, and 100% had the right sign. So rev-vdW-DF2 missed our pass mark (0.2 eV and 25%, with differences under 50% off and 85% right in sign). Trends between faces are barely tested. No measured case had a halogen, a precursor or a large ligand, or was on Mo or a compound.", "In all 26 whole reactions that were checked against tabulated enthalpies (of metal halides, carbonyls and RuO₄), all four methods put the way from the gaseous precursor to the film too far uphill, by a mean 1.6 to 1.9 eV a molecule (47% to 57% of the mean size). Their spread doesn't show this error, and how it's shared among the steps is unknown.", "A random 75 early fragments were searched again, about three times as hard and from another seed. In rev-vdW-DF2 that found a state over 0.1 eV lower (3% of a mean formation energy) in 6 of them, by at most 0.8 eV. The larger ones among them had had about 50 to 65 starts on PET-MAD, where later ones have 112."], "first_starts_that_became_something_else_on_PET-MAD": {"Al(CH3CH(CH2)CH3)(acac)* + CH3CH(CH2)CH3*": 6}, "adsorption_energy_eV": {"reaction": "Al(CH3CH(CH2)CH3)2(acac)(g) → Al(CH3CH(CH2)CH3)2(acac)*", "rev-vdW-DF2": -1.21, "r²SCAN+rVV10": -1.32, "optB88-vdW": -1.4, "RPBE": 0.92, "range": "2.32 eV, 191% of their mean size (0.19 eV without RPBE)", "signs": "differ, but only by RPBE's"}, "formation_energy_eV": {"reaction": "Al(solid) + 13 CH4(g) + 2 H2O(g) → Al(CH3CH(CH2)CH3)2(acac)* + 15.5 H2(g)", "rev-vdW-DF2": 7.34, "r²SCAN+rVV10": 8.45, "optB88-vdW": 6.73, "RPBE": 11.84, "range": "5.11 eV, 59% of their mean size (1.72 eV without RPBE)", "signs": "agree"}, "desorption": {"about": "Whole, by detailed balance with an ideal gas, assuming that every collision sticks with no barrier, on 15 sites a nm². It may react sooner. The adsorbate's atoms vibrate harmonically on a rigid slab, with imaginary modes and those under 50 cm⁻¹ raised to that, which understates the entropy of what is loosely bound.", "°C": [200, 300, 400], "rev-vdW-DF2_zero_point_change_on_adsorbing_eV": -0.02, "free_energy_of_adsorption_at_10_Pa_eV": {"rev-vdW-DF2": [0.41, 0.75, 1.08], "r²SCAN+rVV10": [0.29, 0.63, 0.97], "optB88-vdW": [0.21, 0.55, 0.89]}, "log10_rate_constant_per_s": {"rev-vdW-DF2": [8.1, 10.3, 11.8], "r²SCAN+rVV10": [6.8, 9.2, 10.9], "optB88-vdW": [6.0, 8.5, 10.3], "range": [2.1, 1.8, 1.5]}, "unbound_at_this_structure_or_too_weakly_bound_for_a_rate_in": ["RPBE"]}, "in_rev-vdW-DF2": {"bonded": "C to 1 Al and 1 Cu; O to 1 Al (×2)", "bonds_to_the_slab_Å": {"C32–Cu(s)": [2.08], "C32–Al(s)": [2.55], "O33–Al(s)": [1.84], "O41–Al(s)": [1.9]}, "own_bonds_Å": {"Al1–C2": 1.99, "C2–C5": 1.54, "C5–C7": 1.53, "C5–C11": 1.53, "Al1–C15": 1.98, "C15–C18": 1.54, "C18–C20": 1.53, "C18–C24": 1.53, "C28–C32": 1.52, "Al1–O33": 1.88, "C32–O33": 1.5, "C32–C34": 1.47, "C34–C36": 1.36, "C36–C37": 1.49, "Al1–O41": 1.95, "C36–O41": 1.42}, "bader_charge_e": -1.41, "bader_charges_e": {"Al1": 2.36, "C2": -0.66, "C5": 0.09, "C7": 0.02, "C11": 0.03, "C15": -0.68, "C18": 0.08, "C20": 0.03, "C24": 0.01, "C28": 0.03, "C32": 0.17, "O33": -1.41, "C34": -0.05, "C36": 0.36, "C37": 0.03, "O41": -1.43}, "work_function_eV": {"clean": 4.58, "with_it": 4.35}, "d_band_centre_of_the_bonded_atoms_when_clean_eV": -3.3, "largest_move_of_a_slab_atom_Å": 0.7, "wavenumbers_cm-1": "7 35 48 56 66 80 83 86 87 110 125 139 153 163 187 207 223 226 229 245 247 254 260 275 279 296 317 336 348 368 381 385 395 408 466 475 517 554 560 573 598 646 672 700 720 788 802 832 840 893 898 924 933 937 943 945 995 998 1004 1006 1010 1016 1033 1057 1139 1148 1152 1160 1173 1176 1188 1197 1275 1296 1296 1307 1311 1335 1344 1347 1353 1361 1365 1367 1393 1400 1415 1418 1429 1431 1435 1437 1440 1448 1449 1453 1457 1598 2805 2823 2882 2890 2900 2905 2905 2916 2922 2926 2929 2942 2947 2962 2978 2981 2982 2985 2994 2996 2998 3001 3003 3023 3053", "poses_and_their_eV_above_it_on_the_structures_mesh": [["C to 1 Al and 1 Cu; O to 1 Al (×2)", 0.0], ["C to 1 Cu; O to 1 Al; C to 1 Al", 0.1], ["C to 1 Cu; O to 1 Al; C to 1 Al", 0.11], ["O to 1 Al (×2); C to 1 Al", 0.15]], "structure_Å": "Al1 0.00 0.00 2.88; C2 0.04 -0.62 4.77; H3 -0.38 -1.63 4.87; H4 -0.68 0.04 5.29; C5 1.37 -0.56 5.55; H6 2.02 -1.36 5.17; C7 2.10 0.77 5.34; H8 3.04 0.81 5.91; H9 2.34 0.95 4.28; H10 1.47 1.62 5.69; C11 1.15 -0.83 7.04; H12 2.11 -0.84 7.59; H13 0.52 -0.04 7.48; H14 0.65 -1.79 7.20; C15 -0.58 1.86 2.51; H16 0.31 2.52 2.57; H17 -0.88 1.91 1.45; C18 -1.74 2.47 3.34; H19 -2.12 3.35 2.77; C20 -1.28 3.00 4.70; H21 -0.90 2.19 5.34; H22 -2.11 3.49 5.23; H23 -0.47 3.74 4.58; C24 -2.91 1.50 3.48; H25 -3.26 1.14 2.50; H26 -2.63 0.62 4.08; H27 -3.77 1.98 3.98; C28 3.28 -1.92 2.55; H29 3.15 -1.63 3.60; H30 4.07 -1.28 2.12; H31 3.64 -2.96 2.51; C32 1.98 -1.79 1.77; O33 1.54 -0.36 1.86; C34 0.93 -2.72 2.23; H35 1.30 -3.68 2.60; C36 -0.42 -2.56 2.25; C37 -1.40 -3.49 2.88; H38 -1.81 -3.04 3.80; H39 -2.26 -3.68 2.21; H40 -0.93 -4.45 3.12; O41 -0.98 -1.32 1.85; Cu(s) 2.27 -2.34 -0.21; Al(s) 1.98 0.18 0.16; Al(s) -1.82 -1.23 0.14"}, "run_times": ["a search for a fragment's poses with the learned potential PET-MAD (137 atoms): 1,813 s on 16 vCPUs (AMD EPYC).", "relaxations with a learned potential, and not DFT (137 atoms): 51 s on one shared H100.", "rev-vdW-DF2 relaxation of a slab, 5 runs (96 to 137 atoms): 142 to 477 s each on 16 vCPUs (AMD EPYC, Intel Xeon).", "rev-vdW-DF2 single point on a slab, with a search for lower electronic states, 3 runs (96 to 137 atoms): 43 to 359 s each on 16 vCPUs (AMD EPYC, Intel Xeon).", "r²SCAN+rVV10 single point on a slab, with a search for lower electronic states, 2 runs (96 to 137 atoms): 154 to 245 s each on 16 vCPUs (AMD EPYC, Intel Xeon).", "optB88-vdW single point on a slab, with a search for lower electronic states, 2 runs (96 to 137 atoms): 51 to 53 s each on 16 vCPUs (AMD EPYC, Intel Xeon).", "RPBE single point on a slab, with a search for lower electronic states, 2 runs (96 to 137 atoms): 25 to 43 s each on 16 vCPUs (AMD EPYC).", "rev-vdW-DF2 force constants of an adsorbate by finite differences in the DFT code, 7 runs (137 atoms): 896 to 2,127 s each on 16 vCPUs (AMD EPYC, Intel Xeon)."]}